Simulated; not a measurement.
{"film": "amorphous InGaZnO₄ (cooled at 270 K/ps)", "defect": "one H in an oxygen vacancy", "method": "Plane-wave PAW DFT in VASP 6.6.1, with the potentials In_d, Ga_d_GW, Zn, O and H, at 450 eV, in a periodic amorphous cell of about 72 metal atoms, made self-consistent at the one k-point (¼, ¼, ¼). Each run begins with a rough one in PBEsol, which in a charged cell gives a BRMIX warning, as it starts from neutral atoms. Every run is a single point at a structure that r²SCAN relaxed in our DFT code, in a cell that a learned potential had quenched. A defect's structure is a minimum from a search about one site. It needn't be the lowest there, nor its charge the stable one. The cell has one defect for about 100 O, and a uniform background cancels any charge. Its O are matched to the perfect film's by the least movement, which also names any vacant site, and a distance from the defect is from the nearest of that site and its H. r²SCAN and LAK are meta-GGAs, and HSE06 is a screened hybrid. A hyperfine coupling, as ESR or ENDOR sees it, is between the cell's one unpaired electron and a nucleus, with the atoms at rest, scalar relativity and no spin–orbit coupling. It has an isotropic (Fermi contact) part and a dipolar one, and its principal values include both. The core's polarisation is included for O, and left out for the metals. The nuclear g-factors are 5.586 for ¹H, −0.758 for ¹⁷O, 1.231 for ¹¹⁵In, 1.344 for ⁶⁹Ga and 0.350 for ⁶⁷Zn, from PySCF's table. An atom's spin is that within its own sphere, so the atoms' spins add up to less than one, and H's small sphere holds only about 37% of a neutral H atom's. The spread is the share of the atoms over which the spin lies, by the participation ratio of their spins' sizes. The pattern's standard deviation is that in field of all the ESR lines together, resolved splittings included, from the couplings of all the cell's In, Ga and H, taken as those isotopes, over all directions, at a g of 2 and in a much greater field. It isn't one line's width, and where one nucleus gives most of it, ESR may see separate lines. In, Ga and Zn count as bonded to O within 2.65, 2.35 and 2.5 Å, and to H within 2.45, 2.2 and 2.25, and H to O within 1.3.", "film's_making": "The film is modelled by 8 cubic, periodic and stoichiometric cells of 168 atoms, with no surface and no hydrogen of their own. A learned potential cooled each from a melt, at 270 K/ps from 1,900 to 700 K, at no pressure. r²SCAN relaxed the cells to zero pressure, though a cube keeps a shear stress of about 1 GPa, and aged them: it put a vacancy (neutral, and +2) or a proton at each O, or a hydride beside each metal atom, relaxed, undid that and relaxed again, and kept any form that was over 0.04 eV lower with no O–O or metal–metal bond. A wider search can still find lower ones. A sputtered or ALD film isn't made so, and its structure may differ.", "known_errors": "Such a form is almost never the stable one, and many sites have none. Of about 2,100, 99% lay over the mean of the two neighbouring charges in HSE06, and a neutral H atom by 1.7 to 3.2 eV. In eight small radicals in r²SCAN, each element's largest principal values were on average within 3% of those of PySCF with all electrons. In another, whose spin lies in a p orbital of O, r²SCAN's isotropic part there was 50% too large, and HSE06's 4%. At a Zn with spin in its d shell, the core's term that is left out can exceed the isotropic coupling. In six defects' cells in r²SCAN, four k-points moved the largest isotropic coupling by at most 3%, though in three the gap closed, so a larger cell, which wasn't tried, might not hold the electron so. LAK's and HSE06's values are at r²SCAN's structure, and would differ at their own. No second code has repeated a film.", "lab_check": "Against the largest principal values at ten nuclei, of interstitial Zn in ZnSe, H in CaF₂, muonium in MgO and the radicals ZnH, GaO and InO, HSE06's median miss was 5%, with eight within 30%, which passes our bars of 15% and three quarters. r²SCAN's was 5%, and LAK's 6%. But the only Ga and In among them, in GaO and InO, were 46 and 68% too small in HSE06, 30 and 44% in r²SCAN, and 10 and 12% in LAK. We found no measured coupling of a vacancy, or in a film.", "series": "Hyperfine couplings: single H atoms in oxygen vacancies in amorphous InGaZnO₄ (cooled at 270 K/ps)", "cell": {"name": "cell 7, site 145", "atoms_with_no_defect": "In24 Ga24 Zn24 O96", "side_Å": 12.9, "film's_density_g/cm³": 5.75}, "charge": "0", "hydrogen_is": "H on metal", "metals_about_the_vacant_site_in_the_perfect_film": "In2GaZn", "atoms_within_4_Å_of_the_defect_or_described_below,_by_their_numbers_in_this_cell,_xyz_in_Å": "the vacant site: -1.29 -0.26 0.07; H 167: 0.00 0.00 0.00; Zn 63: -0.16 0.68 -1.54; In 6: -0.15 0.20 1.76; In 9: -3.22 0.21 1.15; O 157: -0.81 -1.04 -2.27; O 98: -1.53 1.87 1.41; O 74: 2.14 -1.05 -1.04; O 138: 1.37 -1.33 1.98; Ga 31: 1.68 -2.16 0.33; O 103: 1.70 1.63 -1.67; O 165: -1.25 2.31 -1.43; O 120: 0.10 -2.99 -0.06; O 124: -1.76 -0.02 3.12; Ga 26: -0.73 -2.87 -1.71; O 89: -2.64 -2.83 -1.35; Ga 44: 3.10 0.53 -0.92; O 109: -4.52 -0.09 -0.57; O 150: 1.24 1.37 2.74; Zn 59: 1.89 2.44 1.25; Ga 35: -1.13 3.17 0.19; In 10: -3.88 -1.34 -2.12; O 72: 3.32 1.14 0.80; O 115: 0.73 3.52 0.19; O 95: -2.34 -2.69 2.70; Zn 66: 1.99 -1.92 -2.82; O 110: -0.56 1.33 -3.73; In 15: -6.34 -0.05 3.32; In 20: -1.79 -4.54 3.41", "about_this_form": ["In r²SCAN this form's highest filled level lies over the conduction edge or within 0.3 eV of it, so in a larger cell the band may take its electrons."], "electrons": "one more than O²⁻, OH⁻, H⁻ and H₂ need", "spin's_spread": {"r²SCAN": 0.029, "LAK": 0.027, "HSE06": 0.023}, "atom_with_the_most_spin_in_its_sphere": {"r²SCAN": "In 9", "LAK": "In 9", "HSE06": "In 9"}, "nuclei,_which_are_any_H_and_the_atoms_with_the_most_spin_or_contact_density": [{"nucleus": "¹H of atom 167", "neighbours_(and_how_many_O_each_metal_has)": "Zn at 1.69 Å (4 O), In at 1.78 Å (4 O); nearest O at 2.60 and 2.62 Å", "spin_in_s,_p_and_d": {"r²SCAN": "0.013 0.000 0.000", "LAK": "0.014 0.000 0.000", "HSE06": "0.011 0.000 0.000"}, "isotropic_coupling_MHz": {"r²SCAN": 54.0, "LAK": 56.6, "HSE06": 45.1}, "principal_values_MHz": {"r²SCAN": [52.3, 52.4, 57.4], "LAK": [54.9, 55.0, 60.0], "HSE06": [43.1, 43.1, 49.2]}}, {"nucleus": "¹¹⁵In of atom 9", "neighbours": "O at 2.12, 2.17, 2.38, 2.42 and 2.47 Å; nearest metal Ga at 3.01 Å", "from_the_defect_Å": 2.26, "in_the_perfect_film": "O at 2.11, 2.21, 2.23, 2.23, 2.24 and 2.36 Å; nearest metal Ga at 2.93 Å", "moved_from_there_Å": 1.43, "spin_in_s,_p_and_d": {"r²SCAN": "0.210 0.064 0.002", "LAK": "0.224 0.067 -0.002", "HSE06": "0.252 0.062 0.005"}, "isotropic_coupling_MHz": {"r²SCAN": 6828, "LAK": 7052, "HSE06": 7361}, "principal_values_MHz": {"r²SCAN": [6763, 6766, 6955], "LAK": [6978, 6984, 7194], "HSE06": [7290, 7296, 7497]}}, {"nucleus": "¹⁷O of atom 109", "neighbours_(and_how_many_O_each_metal_has)": "Ga at 1.84 Å (4 O), In at 2.09 Å (4 O), In at 2.17 Å (5 O)", "from_the_defect_Å": 3.3, "in_the_perfect_film": "Ga at 1.84 Å (4 O), In at 2.08 Å (4 O), In at 2.11 Å (6 O)", "moved_from_there_Å": 0.07, "spin_in_s,_p_and_d": {"r²SCAN": "0.012 0.071 0.000", "LAK": "0.012 0.076 0.000", "HSE06": "0.013 0.073 0.000"}, "isotropic_coupling_MHz": {"r²SCAN": -107, "LAK": -109, "HSE06": -111}, "principal_values_MHz": {"r²SCAN": [-92, -93, -135], "LAK": [-96, -96, -136], "HSE06": [-95, -96, -140]}}, {"nucleus": "¹⁷O of atom 124", "neighbours_(and_how_many_O_each_metal_has)": "Ga at 1.82 Å (4 O), In at 2.12 Å (4 O), In at 2.18 Å (6 O), In at 2.47 Å (5 O)", "from_the_defect_Å": 3.09, "in_the_perfect_film": "Ga at 1.78 Å (4 O), In at 2.05 Å (5 O), In at 2.09 Å (6 O)", "moved_from_there_Å": 0.26, "spin_in_s,_p_and_d": {"r²SCAN": "0.009 0.043 0.000", "LAK": "0.009 0.046 0.000", "HSE06": "0.010 0.044 0.000"}, "isotropic_coupling_MHz": {"r²SCAN": -83, "LAK": -83, "HSE06": -88}, "principal_values_MHz": {"r²SCAN": [-74, -74, -100], "LAK": [-74, -75, -100], "HSE06": [-79, -79, -107]}}, {"nucleus": "¹¹⁵In of atom 15", "neighbours": "O at 2.09, 2.11, 2.20, 2.20 and 2.27 Å; nearest metal Ga at 2.97 Å", "from_the_defect_Å": 6.0, "in_the_perfect_film": "O at 2.05, 2.08, 2.17, 2.18 and 2.27 Å; nearest metal Ga at 2.93 Å", "moved_from_there_Å": 0.15, "spin_in_s,_p_and_d": {"r²SCAN": "0.006 0.001 0.000", "LAK": "0.005 0.001 0.000", "HSE06": "0.005 0.001 0.000"}, "isotropic_coupling_MHz": {"r²SCAN": 189, "LAK": 148, "HSE06": 151}, "principal_values_MHz": {"r²SCAN": [188, 188, 191], "LAK": [146, 147, 150], "HSE06": [150, 150, 153]}}, {"nucleus": "¹¹⁵In of atom 20", "neighbours": "O at 2.06, 2.07, 2.15, 2.27 and 2.36 Å; nearest metal Zn at 3.05 Å", "from_the_defect_Å": 5.45, "in_the_perfect_film": "O at 2.06, 2.08, 2.14, 2.28 and 2.31 Å; nearest metal Zn at 3.03 Å", "moved_from_there_Å": 0.02, "spin_in_s,_p_and_d": {"r²SCAN": "0.003 0.001 0.000", "LAK": "0.003 0.001 0.000", "HSE06": "0.003 0.001 0.000"}, "isotropic_coupling_MHz": {"r²SCAN": 105, "LAK": 86, "HSE06": 79}, "principal_values_MHz": {"r²SCAN": [104, 104, 107], "LAK": [84, 84, 88], "HSE06": [78, 78, 81]}}, {"nucleus": "¹¹⁵In of atom 10", "neighbours": "O at 2.06, 2.07, 2.09 and 2.09 Å; nearest metal In at 3.40 Å", "from_the_defect_Å": 3.56, "in_the_perfect_film": "O at 2.03, 2.04, 2.08 and 2.12 Å; nearest metal Ga at 3.22 Å", "moved_from_there_Å": 0.19, "spin_in_s,_p_and_d": {"r²SCAN": "0.003 0.000 0.000", "LAK": "0.002 -0.001 0.000", "HSE06": "0.003 0.000 0.000"}, "isotropic_coupling_MHz": {"r²SCAN": 101, "LAK": 74, "HSE06": 81}, "principal_values_MHz": {"r²SCAN": [100, 101, 103], "LAK": [72, 74, 75], "HSE06": [80, 80, 84]}}], "ESR_pattern's_standard_deviation_mT": {"whole": {"r²SCAN": 701.2, "LAK": 724.0, "HSE06": 755.6}, "without_the_nucleus_that_adds_most": {"r²SCAN": 27.5, "LAK": 21.4, "HSE06": 21.3}}, "run_times": ["r²SCAN single point with spin, and hyperfine couplings, in VASP (168 atoms): 1,656 s on 16 vCPUs (Intel Xeon).", "LAK single point with spin, and hyperfine couplings, in VASP (168 atoms): 2,772 s on 16 vCPUs (AMD EPYC).", "HSE06 single point with spin, and hyperfine couplings, in VASP (168 atoms): 3,526 s on 32 vCPUs (Intel Xeon)."]}